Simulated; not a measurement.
{"formula": "C9H10EuNO12", "space_group": "P-1", "property": "band gap and magnetic moments under pressure", "method": {"name": "r²SCAN+rVV10, from cells of slightly less and more volume with the shape and atoms relaxed, at 0 K", "program": "dft", "known_error": "In our tests of r²SCAN on nine mostly stiff crystals without moments, the gap's dE/d ln V was on average 1.0 eV from the measured one and its dE/dP 7 meV per GPa, though a soft crystal's error per GPa can be many times that, and those tests say nothing of a magnet's slopes."}, "notes": ["Its molecules, chains or layers are only weakly bound to one another, so the modulus, and any slope per GPa, is rough.", "The remaining notes are on the crystal's structure and ground state.", "r²SCAN puts Eu's filled 4f levels too high, which narrows the gap of a compound of divalent Eu or closes it, and its volume can be 5% too small. It also binds trivalent Eu too weakly, by about 0.6 eV for each Eu atom beyond its usual error, in our test against measurement.", "Beside the open 4f shell of trivalent Ce, Eu or Yb, the gap in r²SCAN+rVV10 usually opens at the 4f levels, and was 4 to 8 times too narrow in our tests on five oxides.", "r²SCAN+rVV10 can choose the wrong magnetic order, or give one to a crystal that really has none."], "caution": "Some of these results are doubtful; see the notes after them.", "structure": {"cell": {"a": 8.688, "b": 9.438, "c": 8.945, "alpha": 75.24, "beta": 86.19, "gamma": 66.82}, "sites": [["N", "2i", 0.0491, 0.2379, 0.4469], ["H", "2i", 0.2107, 0.95, 0.924], ["H", "2i", 0.2131, 0.6489, -0.0018], ["H", "2i", 0.2417, 1.0055, 0.0653], ["H", "2i", 0.3618, 0.608, 0.8229], ["H", "2i", 0.3666, 0.6924, 0.3479], ["H", "2i", 0.3063, 0.2621, -0.0659], ["H", "2i", 0.3346, 0.4555, 0.9327], ["H", "2i", 0.4097, 0.0295, 0.849], ["H", "2i", 0.4375, 0.1337, 0.6879], ["H", "2i", 0.5057, 0.8112, 1.004], ["Eu", "2i", 0.3224, 0.1864, 0.3115], ["C", "2i", -0.0117, 0.1187, 0.2652], ["C", "2i", 0.0227, 0.2976, 0.5701], ["C", "2i", 0.0651, 0.8015, 0.6035], ["C", "2i", 0.1275, 0.6723, 0.354], ["C", "2i", 0.1587, 0.6065, 0.2145], ["C", "2i", 0.1744, 0.3055, 0.6335], ["C", "2i", 0.2181, 0.7784, 0.5328], ["C", "2i", 0.2494, 0.7111, 0.4067], ["C", "2i", 0.35, 0.8209, 0.5878], ["O", "2i", 0.1017, 0.9408, 0.7728], ["O", "2i", 0.1694, 0.3265, 0.7649], ["O", "2i", 0.1666, 0.7073, 0.0904], ["O", "2i", 0.128, 0.1161, 0.2079], ["O", "2i", 0.186, 0.4658, 0.2234], ["O", "2i", 0.2978, 0.9584, 0.981], ["O", "2i", 0.2819, 0.5704, 0.886], ["O", "2i", 0.3022, 0.2765, 0.5485], ["O", "2i", 0.3695, 0.9448, 0.5156], ["O", "2i", 0.4485, 0.7216, 0.6986], ["O", "2i", 0.3793, 0.2562, 0.0168], ["O", "2i", 0.4954, 0.0408, 0.7732]], "relaxed_in": "r²SCAN+rVV10", "starting_structure": "a measured one from the Crystallography Open Database"}, "values": {"gap_slope_with_pressure_meV_per_GPa": 25.7, "gap_slope_with_log_volume_eV": -0.69, "least_direct_gap_slope_with_log_volume_eV": -0.77, "log_moment_slope_with_log_volume": 0.1, "hydrostatic_bulk_modulus_GPa": 27.0}, "ground_state": {"method": "r²SCAN+rVV10", "program": "dft", "energy_above_hull_meV_per_atom": 112, "band_gap_eV": 0.59, "magnetic_order": "ferromagnetic", "kind_of_order_is_decided_in_this_method": false}, "notes_on_the_results": {"notes": ["With 2% less and more volume (steps of 0.02 in ln V), and the shape and atoms relaxed, in the same magnetic order, the pressure changes by +0.57 and −0.51 GPa, which is a bulk modulus of 27.0 GPa. Each 1% of volume changes a by 0.22%, b by 0.44% and c by 0.15%, and the angles too.", "The r²SCAN+rVV10 gap changes by +14 meV when squeezed and by −14 meV when stretched, so dE/d ln V is −0.69 eV and dE/dP is 25.7 meV per GPa.", "The least direct gap changes by +17 meV when squeezed and by −14 meV when stretched, so its dE/d ln V is −0.77 eV and its dE/dP is 28.5 meV per GPa.", "The integral of the spin density's size, which is 0.19 μB per atom, changes by −0.20% when squeezed and by +0.21% when stretched, so d ln m/d ln V is 0.10. The net moment doesn't change.", "A slope of under 1 eV in the volume is within the method's error, so even its sign is unsure.", "The remaining notes are on the crystal's structure and ground state.", "The crystal's relaxation moved far from the starting structure.", "Its Eu has a moment of about 6 μB, which marks it as trivalent, or nearly so. The real trivalent ion has no moment in its ground state, since its orbital moment, which is left out here, cancels its spin. r²SCAN+rVV10 also puts its one empty majority-spin 4f level at or just above the Fermi level, which closes any real gap or makes it far too narrow.", "The magnetic order is undecided, since the lowest states are too close to rank with confidence."]}, "run_times": {"this_property": ["r²SCAN+rVV10 relaxation in a fixed cell, 11 runs (66 atoms, 72 k-points, spin-polarised): from 85 s (1 step) to 9.1 min (8 steps) on 16 vCPUs (AMD EPYC), summing to 52 min.", "r²SCAN+rVV10 single point with band energies, 3 runs (66 atoms, 72 k-points, spin-polarised): from 82 s (bands at 66 k-points) to 2.1 min (bands at 67 k-points) on 16 vCPUs (AMD EPYC), summing to 5.0 min.", "Together these used 15 vCPU-hours."]}}